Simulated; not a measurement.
{"formula": "RbI", "space_group": "Fm-3m", "property": "the elastic constants, and the bulk, shear and Young's moduli", "method": {"name": "small strains, starting from the crystal as relaxed in revPBE+D3", "program": "our DFT code", "run_in": "revPBE+D3", "as_run": ["Our DFT code strained the relaxed crystal, in revPBE+D3."], "in_general": "The cell is strained slightly along each independent direction, its atoms are relaxed, and the elastic constants are read from the stresses, in the ground state's own method and magnetic order. The moduli are Hill's means for a dense polycrystal at 0 K. They say how a perfect crystal gives at first, and nothing of when it yields or breaks. Our DFT code, VASP or ABINIT gives the forces and stresses, and our own scripts fit the constants to them. Outside our DFT code they also relax the atoms, and they correct VASP's stress for its cutoff."}, "notes": ["Our DFT code strained the relaxed crystal, in revPBE+D3."], "caution": "Some of these results are doubtful; see the notes after them.", "structure": {"cell": {"a": 7.382}, "sites": [["Rb", "4a", 0, 0, 0], ["I", "4b", 0.5, 0.5, 0.5]], "relaxed_in": "revPBE+D3", "starting_structure": "a measured one from the Crystallography Open Database"}, "values": {"bulk_modulus_in_GPa": 10, "shear_modulus_in_GPa": 5, "Young's_modulus_in_GPa": 12}, "notes_on_the_results": {"notes": ["Elastic constants in GPa (atoms relaxed under strains of about 1%): C₁₁ = 27.1, C₁₂ = 1.4, C₄₄ = 2.1.", "A polycrystal, by Hill's mean: bulk modulus 10.0 GPa, shear modulus 4.8 GPa, Young's modulus 12.3 GPa, Poisson's ratio 0.29. The crystal is so anisotropic that the mean is only a rough guide, since Reuss's and Voigt's bounds put the shear modulus between 3.1 and 6.4 GPa."]}, "run_times": {"this_calculation": ["Our DFT code, revPBE+D3 relaxation in a fixed cell for the elastic constants, 2 runs (2 atoms, 6×6×6 k-mesh, 1 step): 1 to 3 s each on 4 vCPUs (Intel Xeon)."]}}